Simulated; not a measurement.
{"formula": "Mg(OH)2", "space_group": "P-3m1", "property": "the electronic and static permittivities, Born charges and optical vibrations at Γ", "method": {"name": "the dielectric response, starting from the crystal as relaxed in HSE06+D3", "program": "our DFT code", "run_in": "HSE06+D3", "as_run": ["Our DFT code calculated the response to a field and the vibrations at Γ by perturbation theory in HSE06+D3, for the relaxed crystal."], "by_quantity": ["birefringence: HSE06+D3, of the electrons alone, at long wavelengths; in size", "refractive index: HSE06+D3, of the electrons alone, at long wavelengths"], "in_general": "Perturbation theory gives the electronic permittivity and, except in most magnets, the Born charges. Where it can't take the ground state's functional, another stands in. Harmonic vibrations give the ions' part. Against measurements, r²SCAN's electronic permittivity was typically 5% off (HSE06's 2%), at worst 31% high or 66% low, and the top frequency 3%. Across 120 crystals, r²SCAN's static permittivity was typically 4% off below 20, and 21% above. Our DFT code gives the electrons' response and force constants. A repeat uses VASP. Our own scripts take slopes where runs give only forces or Berry phases, impose symmetry and sum rules, find the modes, and apply Gonze and Lee's formulas."}, "notes": ["Our DFT code calculated the response to a field and the vibrations at Γ by perturbation theory in HSE06+D3, for the relaxed crystal."], "structure": {"cell": {"a": 3.119, "c": 4.582}, "sites": [["Mg", "1a", 0, 0, 0], ["O", "2d", "1/3", "2/3", 0.2259], ["H", "2d", "1/3", "2/3", 0.4346]], "relaxed_in": "HSE06+D3", "starting_structure": "a measured one from the Crystallography Open Database"}, "values": {"electronic_permittivity": 2.47, "static_permittivity": 7.2, "refractive_index": 1.573, "birefringence": 0.007, "lowest_optical_vibration_at_Γ_in_cm⁻¹": 295, "highest_vibration_at_Γ_without_the_longitudinal_shift_in_cm⁻¹": 3901, "highest_vibration_at_Γ_with_the_longitudinal_shift_in_cm⁻¹": 3924}, "notes_on_the_results": {"notes": ["Electronic permittivity ε∞, with the ions held: 2.47 in the plane of a and b and 2.49 along c, with a mean of 2.47. Well below the gap and above the vibrations, the mean gives a refractive index of 1.573, and the birefringence is 0.007, with the higher index for a field along c.", "Born charges in e, as means over directions: Mg +2.03, O −1.43, H +0.41.", "Static permittivity, with the ions free and the cell held: 8.86 in the plane of a and b and 4.00 along c, with a mean of 7.24. Of the 4.77 that the ions add to the mean, 2.85 comes from the vibration at 417 cm⁻¹ (kinetic energy 91% H), 1.42 from that at 383 cm⁻¹ (58% Mg and 37% O) and 0.49 from that at 494 cm⁻¹ (58% Mg and 40% O). The polar vibrations' mean frequency, weighted by what each adds and taken over inverse squares, is 412 cm⁻¹.", "Optical vibrations at Γ, without the longitudinal shift, in cm⁻¹: 295 (×2), 383* (×2), 417* (×2), 474, 494*, 872 (×2), 3852, 3901*. Those marked * are infrared-active. The lowest one's kinetic energy is 99% O, and the highest one's 94% H. With the field that a long polar wave brings, the highest frequency in any direction is 3924 cm⁻¹."]}, "run_times": {"this_calculation": ["Our DFT code, HSE06+D3 DFPT Γ-point phonons with their ground state (5 atoms, 288 k-points): 78 s on 16 vCPUs (Intel Xeon).", "Our DFT code, HSE06 single point (5 atoms, 72 k-points): 3 s on 16 vCPUs (Intel Xeon).", "Our DFT code, HSE06 DFPT permittivity and Born charges with their ground state (5 atoms, 72 k-points, 72-point k-mesh for the field's response in a reduced basis, 4×4×4 k-mesh for the exact exchange in that response): 6.2 min on 16 vCPUs (Intel Xeon).", "Together these used 2.0 vCPU-hours."]}}